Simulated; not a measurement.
{"film": "amorphous In–Ga–Zn oxide (In:Ga:Zn = 2:1:2)", "defect": "an oxygen vacancy", "method": "Plane-wave PAW DFT in VASP 6.6.1, with the potentials In_d, Ga_d_GW, Zn, O and H, at 450 eV, in a periodic amorphous cell of about 72 metal atoms, made self-consistent at the one k-point (¼, ¼, ¼). Each run begins with a rough one in PBEsol, which in a charged cell gives a BRMIX warning, as it starts from neutral atoms. Every run is a single point at a structure that r²SCAN relaxed in our DFT code, in a cell that a learned potential had quenched. A defect's structure is a minimum from a search about one site. It needn't be the lowest there, nor its charge the stable one. The cell has one defect for about 100 O, and a uniform background cancels any charge. Its O are matched to the perfect film's by the least movement, which also names any vacant site, and a distance from the defect is from the nearest of that site and its H. r²SCAN and LAK are meta-GGAs, and HSE06 is a screened hybrid. A quadrupole coupling, as NMR sees it, is C_Q = eQV_zz/h, where V_zz is the largest principal value in size of the electric field gradient at the nucleus, with the atoms at rest and no spin. η is that tensor's asymmetry, from 0 to 1, and near 1 the sign of C_Q means little. Q is 2.85783 for ²H, −25.58 for ¹⁷O, 772 for ¹¹⁵In, 107 for ⁷¹Ga and 122 for ⁶⁷Zn, in mb (Pyykkö, Mol. Phys. 116, 1328, 2018), the last good to 8%. The cores are frozen, so their polarisation is left out. The atoms described are any H, any hydroxyl's O, the nearest metal to any H on metal and, where electrons are trapped, the nearby metal or pair of metals whose spheres gain most s electrons in r²SCAN. Beside an H, those must also match the metals that hold the electrons in our DFT code. If that leaves no O or no metal, the most changed one is added, which is that within 4 Å whose 1s level the defect moves most, up or down. In, Ga and Zn count as bonded to O within 2.65, 2.35 and 2.5 Å, and to H within 2.45, 2.2 and 2.25, and H to O within 1.3.", "film's_making": "The film is modelled by 7 cubic, periodic and stoichiometric cells of 161 atoms, with no surface and no hydrogen of their own. A learned potential cooled each from a melt, at 10 K/ps from 1,900 to 700 K, at no pressure. 1 more of this film's cells was dropped for beginning to crystallise. r²SCAN relaxed the cells to zero pressure, though a cube keeps a shear stress of about 1 GPa, and aged them: it put a vacancy (neutral, and +2) or a proton at each O, or a hydride beside each metal atom, relaxed, undid that and relaxed again, and kept any form that was over 0.04 eV lower with no O–O or metal–metal bond. A wider search can still find lower ones. A sputtered or ALD film isn't made so, and its structure may differ.", "known_errors": "Against PySCF's r²SCAN with all electrons in 11 small molecules, the gradients at In, Ga and Zn were on average 10 to 12% too small with the usual potentials, and 2 to 4% with semicore ones, which free the next s and p shells. With either they were about 4% too small at O, and 3% too large at H. In four cells of amorphous InGaZnO₄, semicore potentials raised In's by 10%, Ga's by 9% and Zn's by 4%. No value here is corrected for that. In five defects' cells with the usual potentials, a cutoff of 600 eV or four k-points moved an element's in r²SCAN by under 1% on average. No larger cell was tried, and no second code has repeated a film.", "lab_check": "Against seven measured couplings of Zn, Ga and O in crystalline oxides and hydroxides, r²SCAN's median miss was 20%, which misses our bar of 15%, LAK's 20% and HSE06's 18%. r²SCAN's were 20 to 26% too small at three Ga, 43% at the one Zn, and up to 17% too large at three O. With semicore potentials, which we tried afterwards, its median miss was 18%. We found none at In or H, or in a film.", "series": "Quadrupole couplings: oxygen vacancies in amorphous In–Ga–Zn oxide (In:Ga:Zn = 2:1:2)", "cell": {"name": "cell 2, site 93", "atoms_with_no_defect": "In28 Ga14 Zn28 O91", "side_Å": 12.71, "film's_density_g/cm³": 6.03}, "charge": "+2", "metals_about_the_vacant_site_in_the_perfect_film": "In2GaZn", "atoms_within_4_Å_of_the_defect_or_described_below,_by_their_numbers_in_this_cell,_xyz_in_Å": "the vacant site: 0.00 0.00 0.00; O 128: -1.38 -0.76 -0.29; O 93: 0.80 1.41 -1.16; Zn 44: 2.03 0.15 -0.20; Ga 28: -0.44 -1.96 -1.24; In 24: -1.37 -0.64 1.82; In 6: -1.17 2.04 -0.34; O 113: 0.91 -1.35 -2.29; O 109: -2.62 1.00 1.07; O 149: -0.27 0.78 2.89; O 118: 2.61 -0.14 1.60; O 122: 0.05 -3.15 0.06; Zn 59: 0.95 0.47 -2.99; O 132: -2.50 1.41 -1.82; O 83: -0.35 3.23 1.20; In 13: -3.40 -0.08 -0.70; O 98: -0.04 -1.98 3.02; O 102: 3.27 -0.11 -1.68; Ga 36: 2.17 2.71 -1.25; O 139: 3.39 1.92 -0.12", "about_this_form": ["The film doesn't go back once this defect is undone, so its changes include a lasting rearrangement."], "nuclei": [{"nucleus": "¹⁷O of atom 128", "is": "the most changed O within 4 Å", "neighbours_(and_how_many_O_each_metal_has)": "Ga at 1.80 Å (4 O), In at 2.11 Å (5 O), In at 2.17 Å (5 O)", "from_the_defect_Å": 1.6, "in_the_perfect_film": "Ga at 1.85 Å (5 O), In at 2.08 Å (5 O), In at 2.24 Å (6 O), Zn at 2.31 Å (5 O)", "moved_from_there_Å": 1.13, "in_the_perfect_film_in_r²SCAN": {"C_Q_MHz": 2.77, "η": 0.76}, "C_Q_MHz": {"r²SCAN": 3.9, "LAK": 3.63, "HSE06": 4.13}, "η": {"r²SCAN": 0.77, "LAK": 0.81, "HSE06": 0.73}}, {"nucleus": "¹¹⁵In of atom 24", "is": "the most changed metal within 4 Å", "neighbours": "O at 2.09, 2.11, 2.12, 2.19 and 2.24 Å; nearest metal Ga at 3.25 Å", "from_the_defect_Å": 2.36, "in_the_perfect_film": "O at 2.16, 2.17, 2.17, 2.19, 2.24 and 2.28 Å; nearest metal Ga at 3.03 Å", "moved_from_there_Å": 0.23, "in_the_perfect_film_in_r²SCAN": {"C_Q_MHz": 129, "η": 0.2}, "C_Q_MHz": {"r²SCAN": 229, "LAK": 226, "HSE06": 241}, "η": {"r²SCAN": 0.27, "LAK": 0.27, "HSE06": 0.27}}], "other_atoms_within_4_Å": {"columns": "the atom (and its neighbours), its distance from the defect in Å, C_Q in MHz in the perfect film in r²SCAN, the same here in r²SCAN, LAK and HSE06, and η here in r²SCAN", "rows": ["O 93 (InGaZn2) 1.99 -1.37 -2.08 -2.06 -2.17 0.50", "Zn 44 (4 O) 2.05 30.8 30.4 30.9 31.0 0.63", "Ga 28 (4 O, was 5 O) 2.36 -31.1 22.3 22.3 23.1 0.71", "In 6 (5 O, was 6 O) 2.37 202 -269 -267 -287 0.88", "O 113 (InGaZn) 2.81 5.01 3.63 3.34 3.84 0.24", "O 109 (In3Ga) 3.00 -1.17 -0.86 -0.80 -0.93 0.88", "O 149 (In3Zn) 3.00 2.90 2.83 2.65 2.98 0.68", "O 118 (InGaZn, was In2GaZn) 3.06 -1.97 2.73 2.70 2.70 0.78", "O 122 (In2Ga) 3.15 5.21 5.32 4.94 5.57 0.56", "Zn 59 (4 O) 3.17 18.3 28.2 28.8 28.4 0.33", "O 132 (In3) 3.40 4.92 4.91 4.39 5.26 0.47", "O 83 (InGaZn) 3.47 4.06 4.57 4.16 4.81 0.27", "In 13 (5 O) 3.47 264 394 389 417 0.37", "O 98 (In4) 3.62 -0.91 -0.68 -0.64 -0.73 0.27", "O 102 (InGaZn) 3.68 2.93 2.80 2.58 2.96 0.87", "Ga 36 (4 O) 3.69 10.0 10.3 10.4 10.7 0.11", "O 139 (InGa2Zn) 3.90 -3.36 2.87 2.75 -3.00 0.99"]}, "run_times": ["r²SCAN ground state, with core levels and field gradients, in VASP, 2 runs (160 to 161 atoms): 562 to 639 s each on 16 vCPUs (AMD EPYC, Intel Xeon).", "LAK ground state, with core levels and field gradients, in VASP (160 atoms): 802 s on 16 vCPUs (AMD EPYC).", "HSE06 ground state, with core levels and field gradients, in VASP (160 atoms): 3,288 s on 16 vCPUs (Intel Xeon)."]}